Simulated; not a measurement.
{"formula": "La2MgHfO6", "space_group": "P2_1/c", "property": "elastic stiffness", "method": {"name": "r²SCAN, from the stresses under strains of about 1% with the atoms relaxed, at 0 K", "program": "dft", "known_error": "In our tests of r²SCAN on semiconductors and insulators without moments, the bulk modulus was typically 6% from the measured one (167 crystals), and the shear modulus 4%, mostly too high (57)."}, "notes": ["The constants are the independent ones, in Voigt's notation, with x along a and y in the plane of a and b.", "The first three moduli are a polycrystal's, as Hill's means of Reuss's and Voigt's bounds, and they give the sound speeds and the Debye temperature. The hydrostatic bulk modulus is a single crystal's, in the limit of zero pressure. The minimum conductivity is Cahill's estimate of what vibrations alone would carry in the same solid fully disordered, at high temperature, and isn't the crystal's.", "An elastically stable crystal can still have unstable vibrations.", "The values leave out spin–orbit coupling.", "The remaining notes are on the crystal's structure and ground state.", "The gap in r²SCAN is typically 20 to 30% too narrow, by our tests."], "values": {"bulk_modulus_GPa": 151, "shear_modulus_GPa": 80.4, "young_modulus_GPa": 205, "poisson_ratio": 0.27, "elastically_stable": true, "elastic_constants_GPa": {"C11": 279, "C12": 103, "C13": 107, "C22": 230, "C23": 97.9, "C33": 239, "C44": 99.0, "C55": 87.4, "C66": 73.7, "C15": 2.6, "C25": 1.7, "C35": -6.1, "C46": 5.4}, "density_g_per_cm3": 7.28, "hydrostatic_bulk_modulus_GPa": 150, "bulk_modulus_bounds_GPa": [150, 151], "shear_modulus_bounds_GPa": [79.6, 81.3], "universal_anisotropy_index": 0.12, "bulk_over_shear_modulus": 1.88, "young_moduli_along_x_y_z_GPa": [212, 174, 179], "linear_compressibilities_along_x_y_z_per_TPa": [1.73, 2.57, 2.36], "longitudinal_sound_speed_km_per_s": 5.95, "transverse_sound_speed_km_per_s": 3.32, "mean_sound_speed_km_per_s": 3.7, "debye_temperature_K": 467, "minimum_lattice_thermal_conductivity_W_per_m_K": 1.3}, "structure": {"cell": {"a": 5.66, "b": 5.761, "c": 9.833, "beta": 124.92}, "sites": [["La", "4e", 0.2384, 0.0419, 0.7489], ["Mg", "2a", 0, 0, 0], ["Hf", "2d", 0.5, 0, 0.5], ["O", "4e", 0.1581, 0.2042, 0.451], ["O", "4e", 0.2443, 0.7079, 0.4484], ["O", "4e", 0.3463, 0.0296, 0.2516]], "relaxed_in": "r²SCAN", "starting_structure": "a calculated one from the Alexandria database"}, "ground_state": {"method": "r²SCAN", "program": "dft", "energy_above_hull_meV_per_atom": 0, "magnetic_order": "none"}, "run_times": {"this_property": ["r²SCAN relaxation in a fixed cell for the elastic constants, 9 runs (20 atoms, 72 k-points): from 11 s (2 steps) to 19 s (4 steps) on 16 vCPUs (AMD EPYC), summing to 2.4 min."]}}